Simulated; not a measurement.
{"material": "amorphous SiO₂/largely crystalline HfO₂ with an oxide layer of 75% Ti and 25% Ga", "family": "dipole layers between amorphous silica and largely crystalline hafnia", "design": {"dopant": "Ga", "codopant": "Ti", "share": 75}, "added_cations_1e14_per_cm2": {"Ga": 1.81, "Ti": 5.44}, "method": "Learned potentials made this structure. NEP89 quenched the two films, and PET-MAD relaxed them, and then, with every mass set to 25 u, melted the middle of the stack at 5000 K, held it at 3200 K for 4.5 ps, cooled it to 1400 K in 9 ps and then to 100 K, and relaxed it. r²SCAN at 500 eV (PAW, Γ point, dipole correction) then relaxed it for up to 12 steps, towards 0.12 eV/Å. Atoms tagged 0 stayed where the potentials put them, and those tagged 2 moved as one body. The undoped stacks' and crystalline oxides' values were calculated beforehand in the DFT code, with the same PAW files. A threshold shift is the vacuum step of a blank, which is the same stack with a layer of HfO₂, less this stack's.", "check_against_measurements": "This method missed its check: for six elements, differences between mean shifts were 0.32 V off, where 0.25 was allowed and predicting no change gives 0.44. That supports a large change's direction, and not its size. The other quantities are unchecked. No measured shift was compared for Ga. Measured with Ti alone, in other stacks: about +0.25 V for 1 nm of its oxide (Maeng et al., Applied Physics Letters 96, 082905, 2010).", "limits": "There is no silicon channel, gate metal or fixed charge, and the layer was put at the interface by hand. The potentials have no explicit long-range electrostatics. PET-MAD's energies favour large dipoles more than r²SCAN's do, so it probably exaggerates differences between layers. The slab's free faces can set its gap. The melt's height is fixed by an assumed volume for each oxide, which the added thickness mostly repeats.", "note": "This is one small glass. Its step scatters from glass to glass by 0.6 to 1.2 V, depending on the layer, so only the mean of many is a prediction. A state's shares are as the DFT code divides it among the atoms, and another division would give other shares.", "zero_of_the_shifts": "The blank only adds HfO₂ to HfO₂, which should shift nothing, yet its vacuum step lies 0.26 ± 0.05 V from that of the stack with no layer, for an unknown cause. So the zero of these shifts is unsure by about that much, and those from the blank were mostly more negative than the measured ones.", "threshold_shift_of_all_cells_V": {"mean": 0.003, "standard_error": 0.065, "cells": 126, "mean_from_the_stack_with_no_layer": 0.259}, "r2SCAN": {"vacuum_step_hafnia_less_silica_eV": -1.213, "slab_gap_eV": 3.539, "highest_filled_state_shares": {"Si": 0.0, "O": 0.95, "Hf": 0.04, "Ti": 0.0, "Ga": 0.0}, "lowest_empty_state_shares": {"Si": 0.0, "O": 0.22, "Hf": 0.06, "Ti": 0.72, "Ga": 0.0}, "threshold_shift_V": -0.704, "largest_force_left_eV_per_angstrom": 0.105, "dopants": {"Ga": {"effective_coordination_number": 4.26, "oxygen_bond_angstrom": 1.876, "share_of_its_oxygens_on_Si": 0.0, "share_of_its_oxygens_on_Hf": 0.67}, "Ti": {"effective_coordination_number": 4.46, "oxygen_bond_angstrom": 1.863, "share_of_its_oxygens_on_Si": 0.21, "share_of_its_oxygens_on_Hf": 0.62}}, "Si_O_Si_bridges": 45, "oxygens_on_one_Si": 6, "O_O_bonds": 0}, "structure_from_the_learned_potentials": {"cell_angstrom": [10.5, 10.5, 29.0], "elements": "Si Si O O Si O Si O O O O O Si O O O Si O O O O Si O O Si O O O O O Si O O O O O O Si O O Si O O O Si O O O O O O Si O Si O O O Si O Si Si O Si Si Si Si Si O Si O Si O O O O Hf O Hf O O Hf O O Hf Hf Hf O Hf Hf O Hf O O O O O O O O Hf Hf O O O Hf Hf O Hf O O O O O Hf O O Hf Hf O O O Hf O O O O O Hf O O O Hf Hf O O O O Hf Hf Hf O O O O O O Ti Ti O O O O O O Ti O O O O O O Ti Ti Ti O Ga Ga", "tags": "11101100101010010100111100111001100011101110011100100000011110100000011022212222111112112111122221212221221222112112221111211121112221221121212111111111111111111111111", "positions_angstrom": [[9.094, 6.216, 12.756], [0.849, 4.497, 11.614], [9.088, 7.758, 10.12], [8.092, 8.083, 7.833], [0.248, 2.873, 9.142], [9.039, 7.844, 12.67], [3.524, 4.917, 7.858], [3.116, 3.634, 6.914], [2.463, 8.95, 10.548], [4.098, 6.416, 5.367], [4.565, 3.051, 11.539], [0.769, 2.7, 5.937], [2.583, 8.941, 12.183], [2.774, 8.664, 6.336], [2.64, 6.227, 7.499], [7.438, 1.373, 9.895], [5.498, 5.743, 5.999], [0.68, 4.226, 9.997], [1.29, 6.825, 5.411], [4.812, 10.078, 5.93], [5.017, 8.958, 10.079], [4.856, 3.593, 10.044], [7.964, 5.693, 11.689], [3.671, 0.686, 10.895], [6.309, 0.128, 6.125], [5.06, 5.32, 7.505], [4.998, 5.658, 17.358], [4.338, 6.659, 11.516], [3.616, 4.429, 9.403], [6.863, 2.955, 7.568], [2.055, 2.389, 6.894], [5.14, 2.25, 9.162], [2.121, 7.529, 12.883], [10.346, 6.828, 7.752], [1.585, 2.335, 8.452], [8.13, 5.674, 8.846], [1.679, 10.149, 12.714], [7.412, 0.804, 11.409], [5.97, 0.829, 12.102], [6.619, 6.899, 5.943], [9.453, 2.579, 11.399], [10.258, 1.769, 10.234], [6.677, 7.909, 11.643], [3.594, 10.123, 8.366], [2.75, 7.057, 6.106], [8.634, 3.636, 10.485], [6.171, 4.528, 10.13], [8.204, 9.924, 11.346], [6.418, 1.572, 5.365], [9.166, 7.465, 5.511], [8.426, 1.73, 12.282], [3.431, 10.082, 6.759], [10.021, 4.987, 6.0], [7.791, 7.989, 6.225], [2.642, 0.963, 6.395], [6.151, 4.342, 5.391], [6.517, 0.387, 7.71], [5.102, 8.087, 11.454], [0.028, 5.791, 12.126], [3.673, 9.864, 9.928], [4.477, 1.51, 12.052], [9.66, 3.036, 7.921], [7.71, 4.931, 10.269], [9.029, 7.041, 8.672], [10.364, 6.546, 6.141], [6.956, 3.012, 5.935], [6.589, 1.735, 8.595], [8.534, 3.008, 5.538], [9.867, 3.431, 6.346], [2.381, 4.63, 12.057], [8.214, 8.335, 11.376], [7.341, 9.453, 5.672], [5.982, 7.388, 23.628], [8.374, 9.137, 21.621], [3.174, 0.388, 23.576], [5.367, 3.692, 18.076], [5.653, 2.138, 21.817], [9.791, 0.384, 22.106], [5.981, 0.389, 23.629], [3.124, 9.139, 21.619], [0.138, 7.606, 18.147], [9.386, 1.649, 17.849], [1.322, 1.703, 17.958], [2.528, 2.126, 19.598], [0.138, 2.299, 16.314], [7.125, 9.137, 23.206], [1.977, 3.097, 15.578], [8.146, 2.198, 19.363], [4.54, 7.388, 22.102], [8.856, 5.827, 14.289], [2.903, 9.008, 19.533], [4.068, 2.154, 18.359], [6.982, 0.47, 19.775], [5.653, 5.637, 21.816], [3.124, 2.139, 21.619], [0.732, 0.385, 23.632], [3.124, 5.641, 21.62], [2.468, 4.957, 17.615], [8.422, 3.889, 23.58], [8.384, 5.582, 19.552], [1.877, 5.635, 23.207], [5.981, 3.889, 23.63], [0.402, 9.137, 21.819], [2.931, 8.427, 15.35], [7.127, 5.637, 23.207], [1.877, 2.136, 23.207], [2.149, 5.71, 14.563], [7.126, 2.137, 23.207], [0.732, 3.886, 23.635], [3.172, 3.888, 23.575], [4.122, 9.038, 17.857], [4.256, 7.355, 19.825], [8.374, 2.139, 21.622], [5.663, 7.521, 17.986], [1.695, 7.254, 19.388], [3.174, 7.388, 23.578], [9.789, 7.386, 22.107], [4.541, 3.889, 22.102], [4.235, 0.168, 19.94], [6.651, 9.326, 17.937], [9.403, 3.858, 19.978], [2.829, 5.464, 19.529], [0.402, 5.636, 21.82], [3.871, 1.625, 13.558], [4.758, 5.577, 13.986], [9.557, 7.403, 19.967], [0.401, 2.136, 21.822], [5.419, 0.44, 18.296], [4.411, 4.182, 19.859], [6.594, 2.052, 17.901], [0.733, 7.386, 23.631], [1.878, 9.135, 23.206], [9.79, 3.886, 22.108], [9.521, 9.292, 18.087], [8.423, 7.388, 23.581], [8.423, 0.386, 23.579], [7.045, 4.134, 19.158], [8.028, 9.209, 19.497], [4.541, 0.389, 22.104], [0.442, 10.472, 14.199], [5.652, 9.139, 21.816], [9.486, 0.412, 20.021], [8.374, 5.64, 21.622], [7.031, 7.266, 19.414], [6.972, 7.037, 16.373], [1.742, 0.575, 15.552], [0.246, 0.297, 18.632], [3.353, 5.914, 12.907], [7.071, 4.439, 16.101], [0.884, 6.767, 16.459], [10.27, 4.235, 16.286], [4.21, 8.996, 12.524], [9.154, 6.156, 17.744], [4.65, 3.333, 15.965], [3.544, 2.023, 15.324], [0.074, 3.248, 12.354], [1.599, 0.261, 19.953], [4.259, 0.603, 16.321], [1.521, 9.367, 17.862], [1.737, 3.885, 19.942], [0.115, 8.691, 14.823], [1.538, 7.518, 14.832], [8.235, 5.797, 16.048], [1.508, 4.906, 16.126], [9.763, 1.393, 14.83], [2.885, 9.821, 16.502], [5.387, 5.046, 15.556]]}, "structure_after_r2SCAN": {"cell_angstrom": [10.5, 10.5, 29.0], "elements": "Si Si O O Si O Si O O O O O Si O O O Si O O O O Si O O Si O O O O O Si O O O O O O Si O O Si O O O Si O O O O O O Si O Si O O O Si O Si Si O Si Si Si Si Si O Si O Si O O O O Hf O Hf O O Hf O O Hf Hf Hf O Hf Hf O Hf O O O O O O O O Hf Hf O O O Hf Hf O Hf O O O O O Hf O O Hf Hf O O O Hf O O O O O Hf O O O Hf Hf O O O O Hf Hf Hf O O O O O O Ti Ti O O O O O O Ti O O O O O O Ti Ti Ti O Ga Ga", "tags": "11101100101010010100111100111001100011101110011100100000011110100000011022212222111112112111122221212221221222112112221111211121112221221121212111111111111111111111111", "positions_angstrom": [[9.208, 6.238, 12.674], [0.892, 4.535, 11.512], [9.135, 7.789, 10.105], [8.092, 8.083, 7.833], [0.247, 2.878, 9.131], [9.167, 7.918, 12.679], [3.524, 4.917, 7.858], [3.116, 3.634, 6.914], [2.49, 8.732, 10.563], [4.098, 6.416, 5.367], [4.571, 2.934, 11.52], [0.769, 2.7, 5.937], [2.604, 8.601, 12.208], [2.774, 8.664, 6.336], [2.64, 6.227, 7.499], [7.512, 1.386, 9.846], [5.498, 5.743, 5.999], [0.658, 4.267, 9.91], [1.29, 6.825, 5.411], [4.812, 10.078, 5.93], [5.003, 8.783, 10.042], [4.863, 3.56, 10.049], [8.012, 5.833, 11.625], [3.662, 0.533, 10.83], [6.309, 0.128, 6.125], [5.06, 5.32, 7.505], [5.17, 5.002, 17.226], [4.591, 6.505, 11.568], [3.641, 4.411, 9.395], [6.863, 2.955, 7.568], [2.055, 2.389, 6.894], [5.147, 2.223, 9.164], [2.329, 7.133, 12.917], [10.346, 6.828, 7.752], [1.585, 2.335, 8.452], [8.13, 5.674, 8.846], [1.534, 9.629, 12.802], [7.502, 0.822, 11.363], [6.023, 0.699, 11.943], [6.619, 6.899, 5.943], [9.467, 2.642, 11.431], [10.269, 1.819, 10.27], [6.765, 8.069, 11.697], [3.594, 10.123, 8.366], [2.75, 7.057, 6.106], [8.642, 3.691, 10.519], [6.178, 4.498, 10.174], [8.404, 9.993, 11.352], [6.418, 1.572, 5.365], [9.166, 7.465, 5.511], [8.395, 1.816, 12.277], [3.431, 10.082, 6.759], [10.021, 4.987, 6.0], [7.791, 7.989, 6.225], [2.642, 0.963, 6.395], [6.151, 4.342, 5.391], [6.517, 0.387, 7.71], [5.183, 8.006, 11.468], [0.126, 5.888, 11.976], [3.656, 9.693, 9.905], [4.521, 1.35, 11.93], [9.66, 3.036, 7.921], [7.707, 4.956, 10.273], [9.029, 7.041, 8.672], [10.364, 6.546, 6.141], [6.956, 3.012, 5.935], [6.589, 1.735, 8.595], [8.534, 3.008, 5.538], [9.867, 3.431, 6.346], [2.447, 4.537, 11.85], [8.302, 8.405, 11.359], [7.341, 9.453, 5.672], [5.888, 6.675, 23.493], [8.28, 8.424, 21.486], [3.08, -0.326, 23.44], [5.21, 3.046, 17.999], [5.559, 1.425, 21.682], [9.697, -0.329, 21.971], [5.887, -0.325, 23.493], [3.031, 8.426, 21.483], [0.102, 6.896, 18.026], [9.34, 0.942, 17.683], [1.275, 0.976, 17.837], [2.467, 1.405, 19.455], [0.151, 1.483, 16.114], [7.032, 8.424, 23.07], [2.084, 2.264, 15.464], [8.077, 1.522, 19.186], [4.446, 6.675, 21.966], [9.015, 5.684, 14.143], [2.834, 8.31, 19.409], [3.966, 1.435, 18.153], [6.902, -0.2, 19.63], [5.559, 4.924, 21.681], [3.03, 1.426, 21.484], [0.638, -0.328, 23.496], [3.03, 4.928, 21.484], [2.773, 4.074, 17.518], [8.328, 3.176, 23.445], [8.301, 4.891, 19.39], [1.784, 4.922, 23.071], [5.887, 3.176, 23.495], [0.308, 8.423, 21.683], [3.009, 7.703, 15.425], [7.033, 4.924, 23.071], [1.783, 1.422, 23.071], [2.229, 5.029, 14.468], [7.032, 1.424, 23.071], [0.638, 3.173, 23.499], [3.079, 3.175, 23.439], [4.053, 8.462, 17.768], [4.2, 6.678, 19.671], [8.28, 1.426, 21.487], [5.566, 6.902, 17.875], [1.63, 6.518, 19.298], [3.08, 6.675, 23.442], [9.696, 6.672, 21.971], [4.447, 3.176, 21.967], [4.139, -0.478, 19.833], [6.591, 8.667, 17.814], [9.3, 3.162, 19.822], [2.671, 4.713, 19.43], [0.308, 4.923, 21.684], [3.935, 1.283, 13.424], [4.866, 5.127, 13.939], [9.499, 6.683, 19.825], [0.307, 1.423, 21.686], [5.352, -0.223, 18.195], [4.275, 3.414, 19.792], [6.492, 1.421, 17.774], [0.64, 6.672, 23.496], [1.784, 8.421, 23.07], [9.696, 3.172, 21.972], [9.45, 8.576, 17.96], [8.329, 6.675, 23.446], [8.329, -0.327, 23.444], [6.938, 3.478, 19.019], [7.961, 8.526, 19.354], [4.447, -0.324, 21.968], [0.06, 9.545, 14.086], [5.558, 8.426, 21.68], [9.392, -0.285, 19.876], [8.28, 4.927, 21.486], [6.971, 6.591, 19.254], [6.886, 6.551, 16.177], [1.306, -0.312, 15.54], [0.171, -0.415, 18.504], [3.554, 5.6, 12.824], [7.317, 3.965, 15.652], [1.09, 5.93, 16.534], [10.5, 3.466, 16.187], [4.216, 8.848, 12.514], [9.102, 5.498, 17.563], [4.831, 2.776, 15.84], [3.728, 1.486, 15.214], [0.085, 3.363, 12.339], [1.512, -0.442, 19.842], [4.133, -0.07, 16.096], [1.449, 8.629, 17.79], [1.59, 3.15, 19.782], [0.123, 7.804, 14.962], [1.633, 6.774, 14.897], [8.232, 5.454, 15.835], [1.69, 4.112, 16.041], [9.611, 0.647, 14.652], [2.719, 9.223, 16.371], [5.572, 4.482, 15.432]]}, "run_times": ["melt and quench of 2 cells with the learned potential PET-MAD, 64 runs (167 atoms): 2,525 to 5,817 s each on 4 vCPUs (AMD EPYC, Intel Xeon).", "r²SCAN relaxation, 128 runs (167 atoms): 104 to 1,191 s each on 16 vCPUs (AMD EPYC, Intel Xeon).", "HSE06 single point, 4 runs (167 atoms): 773 to 1,158 s each on 16 vCPUs (Intel Xeon)."]}